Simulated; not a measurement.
{"title": "GaCH₃(g) → GaCH₃*, on InN(0001)-2×2 with In adatoms", "sort": "adsorption of a growth species", "process": "epitaxy on InN from the vapour, or its doping, pretreatment or contamination", "equation": "GaCH₃(g) → GaCH₃*", "surface": "InN(0001)-2×2 with In adatoms: the face that ends in In, with one adatom over a second-layer atom (the T4 site) and one rest atom in each 2×2 unit. It is clean. In the equation, * marks a group on the surface.", "molecules": ["monomethylgallium"], "series": [{"series": "adsorption of a growth species, as the crystal changes (reaction: GaCH₃(g) → GaCH₃*; face: (0001)-2×2 with metal adatoms; cover: none)", "what_changes": "the crystal", "here": "InN"}, {"series": "adsorption of a growth species, as the reaction changes (crystal: InN; face: (0001)-2×2 with metal adatoms; cover: none)", "what_changes": "the reaction", "here": "GaCH₃(g) → GaCH₃*"}, {"series": "adsorption of a growth species, as the face changes (reaction: GaCH₃(g) → GaCH₃*; crystal: InN; cover: none)", "what_changes": "the face", "here": "(0001)-2×2 with metal adatoms"}], "method": {"slab": "The slab has 8 atomic layers, and was built at the bulk's r²SCAN+rVV10 lattice constants. Its lowest two layers are held, as is the underside's ending of H on three dangling bonds in four and BF₃ on the fourth. The top's reconstruction and cover were chosen, and weren't tested against others. For this record DFT relaxed all but the 45 held atoms of the slab's 120 (In₅₁B₃N₄₈H₉F₉), in a periodic cell of 12.25 by 12.25 Å at 120° (1.30 nm²) that is 27.5 Å high.", "dft": "Plane-wave PAW DFT in our DFT code, with a cutoff of 570 eV (around which the plane waves fade out), a 2×2 mesh of k-points shifted from Γ by 0.5 and 0.5 of a step, Gaussian smearing of 0.02 eV and a dipole correction. Each gas is one molecule in a box, at the same cutoff. Structures were converged on r²SCAN+rVV10's own forces, to 0.03 eV/Å unless a doubt says otherwise, by our optimiser, in which a learned potential only chooses the next point. Each energy is then a single point with a search for lower electronic states, magnetic ones included. The values in HSE06-D3(BJ), rev-vdW-DF2 and RPBE are such single points on r²SCAN+rVV10's structures, and not those methods' own minima or saddles. RPBE has no dispersion term, so can put a state that dispersion binds, as it does a large adsorbed molecule, far too high.", "search": "Where a state's sites or forms were searched, that was done with the potential PET-MAD (PET-MAD-S 1.6, learned from r²SCAN without spin), with D3(BJ) added. DFT relaxed the lowest few, and its lowest is given, passing over any that were seen to have split or swapped atoms. A lower form may exist."}, "known_errors": ["This sort of step hasn't been checked against measurements. Where 17 of our saddles' energies from the gas were set against experiments, mostly for small molecules on silicon and metals, r²SCAN+rVV10 was off by 0.38 eV on average (70% of their mean size), and too low in 16. On the same structures the error was 0.30 eV (55%) in rev-vdW-DF2, 0.28 eV (51%) in RPBE.", "On our structures, mostly of non-metals, VASP's single points repeated 133 of r²SCAN+rVV10's barriers to 0.008 eV on average (1% of their mean size), and 159 reaction energies to 0.012 eV (1%). A finer k-mesh moved such values by under 0.01 eV on average (under 1%), and by 0.17 eV at most.", "Energies are electronic ones, extrapolated to no smearing, with no zero-point, thermal or entropy terms and no spin–orbit coupling. They hold for this slab and coverage, and the slab's size wasn't varied for this case."], "values": [{"quantity": "adsorption energy", "definition": "The energy with the molecule in the lowest place that was found, less that of the surface and the molecule apart, so it's negative where it binds. No path from the gas was calculated.", "eV": {"r²SCAN+rVV10": -2.61, "HSE06-D3(BJ)": -2.69, "rev-vdW-DF2": -2.18, "RPBE": -1.64}, "agreement": "The slab's 3 methods with dispersion agree on the sign, and span 0.51 eV, or 20% of r²SCAN+rVV10's value. RPBE, without dispersion, has the same sign as r²SCAN+rVV10."}], "notes": ["In rev-vdW-DF2 the atoms' moments differ much from r²SCAN+rVV10's in the state “the surface”.", "In RPBE the atoms' moments differ much from r²SCAN+rVV10's in the state “the surface”."], "states": {"about": "All of these are r²SCAN+rVV10's, unless a key names another method. An atom's number is its place in the cell, and a bonded neighbour is any atom within about 1.3 times the sum of the covalent radii, which at a saddle can be a mere contact. A slab's gap and edges are those of the whole thin slab at its k-points, surface states and underside included, so they aren't the material's own. Those points omit Γ, so they can overstate even the slab's gap, and serve only to compare states. Where a molecule has no bound empty level, its LUMO is a state of its box. The dipole is the whole cell's, and is positive where its positive end is on top.", "each": [{"state": "the surface", "formula": "In₅₁B₃N₄₈H₉F₉", "forms_relaxed_by_dft": 1, "gap_eV": {"r²SCAN+rVV10": 0.1, "HSE06-D3(BJ)": 0.28}, "band_edges_from_the_vacuum_eV": {"r²SCAN+rVV10": {"highest_filled": -4.46, "lowest_empty": -4.36}, "HSE06-D3(BJ)": {"highest_filled": -4.49, "lowest_empty": -4.21}}, "dipole_e_Å": 1.61}, {"state": "GaCH₃ in the gas", "formula": "GaCH₃", "bonded_neighbours_Å": {"Ga1": "C2 2.02", "C2": "H5 1.10, H3 1.10, H4 1.10, Ga1 2.02"}, "bader_charges_e": {"Ga1": 0.51, "C2": -0.47}, "homo_lumo_gap_eV": {"r²SCAN+rVV10": 3.1, "HSE06-D3(BJ)": 3.63}}, {"state": "GaCH₃ on the surface", "formula": "GaIn₅₁B₃CH₁₂N₄₈F₉", "forms_relaxed_by_dft": 5, "bonded_neighbours_Å": {"Ga121": "C122 1.98, In119 2.54, In4 2.82, In6 2.82", "C122": "H125 1.09, H123 1.09, H124 1.09, Ga121 1.98"}, "bader_charges_e": {"Ga121": 0.25, "C122": -0.43}, "gap_eV": {"r²SCAN+rVV10": 0.34, "HSE06-D3(BJ)": 0.59}, "band_edges_from_the_vacuum_eV": {"r²SCAN+rVV10": {"highest_filled": -4.34, "lowest_empty": -4.0}, "HSE06-D3(BJ)": {"highest_filled": -4.42, "lowest_empty": -3.83}}, "dipole_e_Å": 1.72, "positions_Å": "In4 7.08 1.79 17.43; In6 4.14 3.49 17.43; In119 4.76 1.17 19.83; Ga121 6.02 3.35 19.53; C122 6.94 4.94 20.27; H123 8.00 4.95 20.02; H124 6.46 5.87 19.95; H125 6.85 4.88 21.36"}]}, "run_times": ["relaxations with the learned potential PET-MAD and D3(BJ) (125 atoms): 212 s on 8 vCPUs (AMD EPYC).", "r²SCAN+rVV10 relaxation in our DFT code, with the learned potential PET-MAD choosing the steps, 6 runs (120 to 125 atoms): 115 to 376 s each on 16 vCPUs (AMD EPYC, Intel Xeon).", "r²SCAN+rVV10 single point in our DFT code, with a search for lower electronic states, 6 runs (120 to 125 atoms): 322 to 808 s each on 16 vCPUs (AMD EPYC, Intel Xeon, Intel Xeon 6975P-C).", "rev-vdW-DF2 single point in our DFT code, with a search for lower electronic states, 2 runs (120 to 125 atoms): 342 to 476 s each on 16 vCPUs (AMD EPYC, Intel Xeon).", "RPBE single point in our DFT code, with a search for lower electronic states, 2 runs (120 to 125 atoms): 362 to 599 s each on 16 vCPUs (Intel Xeon, Intel Xeon 6975P-C).", "HSE06-D3(BJ) single point in our DFT code, with a search for lower electronic states, 2 runs (120 to 125 atoms): 33 s each on one H100.", "r²SCAN+rVV10 relaxation of a molecule in our DFT code, with the learned potential PET-MAD choosing the steps (5 atoms): 35 s on 8 vCPUs (AMD EPYC).", "r²SCAN+rVV10 single point of a molecule in our DFT code, with a search for lower electronic states (5 atoms): 47 s on 8 vCPUs (AMD EPYC).", "rev-vdW-DF2 single point of a molecule in our DFT code, with a search for lower electronic states (5 atoms): 20 s on 8 vCPUs (AMD EPYC).", "RPBE single point of a molecule in our DFT code, with a search for lower electronic states (5 atoms): 14 s on 8 vCPUs (AMD EPYC).", "HSE06-D3(BJ) single point of a molecule in our DFT code, with a search for lower electronic states (5 atoms): 26 s on 8 vCPUs (AMD EPYC).", "ωB97M-V single point of a molecule in our DFT code, with a search for lower electronic states (5 atoms): 63 s on 8 vCPUs (AMD EPYC)."]}